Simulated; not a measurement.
{"formula": "NbP", "space_group": "I4_1md", "property": "dilute substitutional solute", "of": {"solute": "Ge"}, "method": {"name": "r²SCAN supercell, relaxed in a fixed cell and corrected for its strain", "program": "dft", "known_error": "In pure non-magnetic metals, plain r²SCAN missed 22 measured heats of solution by 0.13 eV on average and up to 0.5, 32 changes of volume by 0.6 Å³ and up to 3.8, with transition metals' the worst, and 18 bindings with a vacancy by 0.07 eV and up to 0.2, and all three heats at saturation were 0.3 to 0.7 eV too high; no compound was checked."}, "notes": ["One atom of Ge took the place of one of P or Nb in a supercell of 48 atoms that repeats every 9.4 Å, and the atoms were relaxed in the fixed cell. Each of two unlike sites was calculated.", "No site between the atoms was calculated. Each relaxation kept its starting symmetry, so a lower form with less would have been missed. Zero-point motion and the entropy of vibrations are left out."], "caution": "Some of these results are doubtful; see the notes after them.", "values": {"replaces": "P", "heat_of_solution_from_its_element_eV": 0.34, "chemical_potential_of_the_replaced_atom_for_that_heat_from_its_element_eV": -1.6, "heat_of_solution_at_saturation_eV": 0.68, "change_of_volume_Å3_per_solute_atom": 3.8}, "structure": {"cell": {"a": 3.34, "c": 11.449}, "sites": [["Nb", "4a", 0, 0, 0], ["P", "4a", 0, 0, 0.4171]], "relaxed_in": "r²SCAN", "starting_structure": "a calculated one from the Materials Project"}, "ground_state": {"method": "r²SCAN", "program": "dft", "energy_above_hull_meV_per_atom": 0, "magnetic_order": "none"}, "notes_on_the_results": {"notes": ["Its heat of solution on P is 0.34 eV, counted from Ge (space group Fd-3m). That is for the growth of the host that favours the solute most, with a chemical potential, counted from the element at 0 K, of −1.60 eV for P, in equilibrium with solid Nb₅P₃ from the Materials Project. It would be 2.68 eV on Nb, in the growth that favours each. At saturation the heat on P is 0.68 eV, with chemical potentials, counted from the elements at 0 K, of −0.04 eV for Ge and −1.30 eV for P, in equilibrium with solid NbGe₂ from the Materials Project and solid Nb₁₀Ge₆P (structure by analogy). The higher that is, the less dissolves.", "Relaxing moves the nearest atoms: 6 Nb by 0.05 Å outwards on average. By the cell's stress and the host's bulk modulus, each atom of Ge would swell the crystal by 3.8 Å³, or 24% of a mean atom's volume. No moment was put on the solute.", "Only the neutral solute was calculated. The host's bands only touch or overlap slightly, so the real crystal may have a gap, and a charged solute may then cost less.", "The remaining notes are on the crystal's structure and ground state.", "The ground state's bands, in r²SCAN, touch or overlap only slightly, and that functional can close a real gap."]}, "run_times": {"this_property": ["Choice of a supercell: 3 s on 16 vCPUs (AMD EPYC).", "r²SCAN single point, 7 runs: from 11 s (4 atoms, 2,304 k-points) to 1.7 min (48 atoms, 192 k-points) on 16 vCPUs (AMD EPYC), summing to 5.2 min.", "r²SCAN relaxation in a fixed cell, 4 runs (48 atoms, 3×3×3 k-mesh): from 30 s (4 steps) to 41 s (6 steps) on 16 vCPUs (AMD EPYC), summing to 2.3 min.", "Together these used 2.0 vCPU-hours.", "Its runs, timed or not, include those on the perfect crystal, but not any shared ones behind its elements' energies and its competing phases."]}}